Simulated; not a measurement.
{"formula": "C10H8CdN2O4S", "space_group": "P-42_1m", "property": "Seebeck coefficient against doping and temperature", "of": {"carriers": "electrons"}, "method": {"name": "Boltzmann equation at a constant relaxation time, on HSE06's bands with spin–orbit coupling, as our own script fitted them to its levels and r²SCAN's", "program": "The DFT code and BoltzTraP2 26.3.1", "known_error": "In our only tests with gaps over 1 eV in r²SCAN, on three oxides and TiCoSb, whose gaps reach 2.2 eV, it fell short of all 14 measured coefficients, typically by a third. Our checks add no k-points between the lines that a note describes, so a value can occasionally be off by several times what they show, above all where many bands cross near an edge, as in a supercell."}, "notes": ["Each mass is that of one parabolic band with as many electrons and the same conductivity or Seebeck coefficient.", "The values without an axis are for grains of all orientations side by side.", "While one sign of carrier conducts, the coefficient depends on how the relaxation time changes with energy, and not on its length. The second set of values has scattering in proportion to the density of states, which in doped crystals missed measurements by more, nearly always falling short, and sometimes had the wrong sign.", "The highest power factor is sought among the dopings of 10¹⁷ to 10²¹ per cm³ that give the coefficient the carriers' own sign, and leave the Fermi level within 0.5 eV of the gap.", "Doping only moves the Fermi level in the static crystal's bands, which is crude at 10²¹ per cm³. Phonon drag and polarons are left out, and whether the crystal can be so doped or so heated isn't calculated.", "The remaining notes are on the crystal's structure and ground state.", "The gap in r²SCAN+rVV10 is typically 20 to 30% too narrow, by our tests."], "caution": "Some of these results are doubtful; see the notes after them.", "values": {"net_doping_per_cm3": [1e+18, 1e+19, 1e+20, 1e+21], "seebeck_coefficient_microvolt_per_K": {"300 K": [-721, -523, -324, -126], "600 K": [-750, -552, -353, -146], "900 K": [-758, -559, -360, -151]}, "seebeck_coefficient_with_scattering_by_density_of_states_microvolt_per_K": {"300 K": [-684, -485, -288, -97], "600 K": [-733, -535, -336, -132], "900 K": [-748, -550, -350, -143]}, "seebeck_coefficient_by_axis_microvolt_per_K": {"a": {"300 K": [-726, -528, -329, -128], "600 K": [-751, -553, -354, -146], "900 K": [-758, -559, -360, -151]}, "c": {"300 K": [-705, -507, -309, -118], "600 K": [-747, -548, -349, -144], "900 K": [-757, -558, -359, -151]}}, "conductivity_over_relaxation_time_1e18_per_ohm_m_s": {"300 K": [0.0033, 0.033, 0.33, 2.7], "600 K": [0.0019, 0.019, 0.18, 1.6], "900 K": [0.0013, 0.013, 0.12, 1.1]}, "conductivity_over_relaxation_time_by_axis_1e18_per_ohm_m_s": {"a": {"300 K": [0.0038, 0.038, 0.38, 3.2], "600 K": [0.0022, 0.022, 0.22, 1.8], "900 K": [0.0015, 0.015, 0.15, 1.3]}, "c": {"300 K": [0.0023, 0.023, 0.22, 1.7], "600 K": [0.0012, 0.012, 0.12, 0.99], "900 K": [0.00081, 0.0081, 0.08, 0.68]}}, "fermi_level_above_the_conduction_band_bottom_eV": {"300 K": [-0.17, -0.11, -0.05, 0.02], "600 K": [-0.39, -0.27, -0.15, -0.02], "900 K": [-0.61, -0.43, -0.25, -0.06]}, "conductivity_mass_in_electron_masses": {"300 K": [8.5, 8.5, 8.6, 10], "600 K": [15, 15, 15, 18], "900 K": [22, 22, 23, 26]}, "seebeck_mass_in_electron_masses": {"300 K": [5.8, 5.8, 5.7, 4.8], "600 K": [3.7, 3.6, 3.6, 2.9], "900 K": [2.6, 2.6, 2.5, 2.1]}, "highest_power_factor_over_relaxation_time_1e10_W_per_m_K2_s": {"300 K": 5.2, "600 K": 3.8, "900 K": 2.7}, "doping_at_that_power_factor_per_cm3": {"300 K": 5e+20, "600 K": 5e+20, "900 K": 6e+20}, "seebeck_coefficient_at_that_power_factor_microvolt_per_K": {"300 K": -193, "600 K": -203, "900 K": -206}, "gap_of_these_bands_eV": 3.4}, "structure": {"cell": {"a": 6.857, "c": 11.794}, "sites": [["N", "2c", 0, 0.5, 0.155], ["N", "2c", 0, 0.5, 0.7564], ["H", "4e", 0.2127, 0.7127, 0.164], ["H", "4e", 0.2115, 0.7115, 0.7493], ["H", "4e", 0.2228, 0.7228, 0.3711], ["H", "4e", 0.2224, 0.7224, 0.5397], ["Cd", "2c", 0, 0.5, 0.9592], ["C", "2c", 0, 0.5, 0.3929], ["C", "2c", 0, 0.5, 0.5185], ["C", "4e", 0.1186, 0.6186, 0.2132], ["C", "4e", 0.1183, 0.6183, 0.6985], ["C", "4e", 0.1227, 0.6227, 0.3305], ["C", "4e", 0.1228, 0.6228, 0.5809], ["O", "8f", 0.0166, 0.8268, 0.9256], ["S", "2a", 0, 0, 0]], "relaxed_in": "r²SCAN+rVV10", "starting_structure": "a measured one from the Crystallography Open Database"}, "ground_state": {"method": "r²SCAN+rVV10", "program": "dft", "energy_above_hull_meV_per_atom": 237, "magnetic_order": "none"}, "notes_on_the_results": {"notes": ["The electrons are so heavy that they may hop rather than move in bands, which the calculation assumes.", "The bands are r²SCAN's, corrected by a fit to HSE06's own levels at 34 k-points. Near the edges the fit misses a point that is left out of it by about 1 meV, on average.", "The bands have a gap of 3.40 eV, against a gap of 2.23 eV in r²SCAN with spin–orbit coupling.", "Within 0.3 eV of their bottom, the conduction bands have minima at M (one valley, shared by 2 bands). Valleys with a barrier of under 15 meV between them count as one. Where two bands cross, the interpolation can make the crossing look like a valley.", "The sums count the calculated bands' states within 1.2 eV of the band edges, with BoltzTraP2's limit on the Fermi function's argument (fd._FD_XMAX) set to 60. For the second set, our script finds the mean squared velocity at each energy in bins of 0.005 meV, on up to eight randomly shifted k-meshes.", "BoltzTraP2 interpolated the bands from 153 k-points that symmetry leaves distinct, and misses further points near the edges by about 1 meV. The crystal's lattice planes lie up to 11.8 Å apart, so each k-point near a band edge was put on a line of 16 across the zone, at right angles to those planes. As a check, the sums were repeated with lines of half as many, and with a Fourier series that is smoother from one line to the next, each time with other random shifts. That changes the given tables of Seebeck coefficients and conductivities by 1% or less, with a coefficient's size taken as at least 86 μV/K and at most 500."]}, "run_times": {"this_property": ["r²SCAN single point (52 atoms, 16 k-points): 25 s on 4 vCPUs (AMD EPYC).", "r²SCAN single point (52 atoms, 64 k-points): 18 s on 16 vCPUs (AMD EPYC).", "r²SCAN single point with band energies, 3 runs (52 atoms, 16 k-points): from 14 s (bands at 9 k-points) to 23 s (bands at 34 k-points) on 16 vCPUs (AMD EPYC), summing to 55 s.", "r²SCAN+SOC single point with band energies, 3 runs (52 atoms, 16 k-points): from 35 s (bands at 4 k-points) to 2.0 min (bands at 43 k-points) on 16 vCPUs (Intel Xeon), summing to 3.7 min.", "Gaussian-process model of a hybrid's correction to the bands, 3 runs: 1 to 2 s each on 4 vCPUs (AMD EPYC), summing to 5 s.", "HSE06+SOC single point with band energies, 4 runs (52 atoms, 8 k-points, light settings): from 4.5 min to 5.9 min (both of those: bands at 6 k-points) on 32 vCPUs (Intel Xeon), summing to 21 min.", "r²SCAN+SOC single point with band energies, 2 runs (52 atoms, 16 k-points): 1.9 min (bands at 62 k-points) and 2.1 min (bands at 63 k-points) on 16 vCPUs (Intel Xeon).", "BoltzTraP2, band interpolation and Boltzmann transport, 3 runs (52 atoms, 18 bands): from 9 s (85 irreducible k-points) to 15 s (153 irreducible k-points) on 4 vCPUs (AMD EPYC), summing to 36 s.", "BoltzTraP2, band interpolation and search for valleys (52 atoms, 18 bands, 34 irreducible k-points): 2 s on 4 vCPUs (AMD EPYC).", "Together these used 13 vCPU-hours."]}}